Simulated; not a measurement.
{"formula": "Co5Ir3", "space_group": "C2/c", "property": "vacancy", "of": {"defect": "Co vacancy", "site": ["Co", "8f", 0.2471, 0.0426, 0.7382], "charge": 0}, "method": {"name": "r²SCAN supercell, relaxed in a fixed cell", "program": "dft", "known_error": "In 25 pure metals the vacancy's energy was 0.3 eV from the measured one on average and up to 1.1 eV off; no alloy or metallic compound was checked, and of magnetic compounds only two oxides, whose O vacancies were 0.3 and 0.9 eV too high."}, "notes": ["It is in a ferromagnetic supercell of 64 atoms that repeats every 9.8 Å.", "An element's sites are numbered in the order in which the structure lists them.", "The values leave out spin–orbit coupling.", "The remaining notes are on the crystal's structure and ground state.", "r²SCAN puts the magnetic metals Cr, Fe and Co too low in energy beside many of their compounds, so one that has been made can seem unstable, most of all where that element is among its competing phases.", "r²SCAN can give a metal moments that are too large, or that the real one lacks, and can choose the wrong order."], "caution": "Some of these results are doubtful; see the notes after them.", "structure": {"cell": {"a": 9.819, "b": 9.059, "c": 4.908, "beta": 116.07}, "sites": [["Co", "4e", 0, 0.0421, 0.25], ["Co", "8f", 0.1269, 0.29, 0.4979], ["Co", "8f", 0.2471, 0.0426, 0.7382], ["Ir", "4e", 0, 0.5409, 0.25], ["Ir", "8f", 0.1256, 0.2034, 0.0057]], "relaxed_in": "r²SCAN", "starting_structure": "a calculated one from the Alexandria database"}, "values": {"formation_energy_with_its_atom_put_in_its_element_eV": 1.8, "the_same_with_no_atom_moved_eV": 1.86, "element_as": "ferromagnetic fcc Co (space group Fm-3m, lower in r²SCAN than its usual form)", "change_of_net_moment_muB": -1.5}, "ground_state": {"method": "r²SCAN", "program": "dft", "energy_above_hull_meV_per_atom": 34, "magnetic_order": "ferromagnetic"}, "notes_on_the_results": {"notes": ["Of the sites that DFT relaxed, the cheapest is Co3.", "Relaxing moves the nearest atoms: 7 Co by 0.01 Å inwards on average; 5 Ir by 0.03 Å inwards.", "A learned potential (PET-OMat) gave DFT its first guesses, and found no other low minimum by pushing the atoms around this vacancy. Also relaxed: Co2, 0.02 eV higher (its largest move is Ir's 0.05 Å); Co1, 0.06 eV higher (its largest move is Ir's 0.05 Å).", "The crystal lies above a mixture that has elemental Co, so Co's chemical potential in it may be above the element's, which would raise the energy by as much."]}, "run_times": {"this_property": ["The learned potential PET-OMat, relaxations of a supercell with a vacancy (63 atoms, 3 defect positions): 34 s on 16 vCPUs (AMD EPYC).", "r²SCAN relaxation in a fixed cell, 4 runs (3×3×3 k-mesh, spin-polarised, 4 steps): from 3.7 min (64 atoms) to 6.0 min (63 atoms) on 16 vCPUs (AMD EPYC), summing to 17 min.", "r²SCAN single point, 8 runs (spin-polarised): from 16 s (16 atoms, 108 k-points) to 16 min (63 atoms, 192 k-points) on 16 vCPUs (AMD EPYC), summing to 51 min.", "Together these used 18 vCPU-hours.", "Its runs, timed or not, include those on the perfect crystal, but not any shared ones behind its element's energy."]}}